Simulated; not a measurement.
{"formula": "La2Pd2O5", "space_group": "P4_2/m", "property": "lattice thermal conductivity", "of": {"temperature_K": 600}, "method": {"name": "the phonons' Boltzmann equation with three-phonon, four-phonon and isotope scattering, and wave-like tunnelling between branches, on forces from r²SCAN", "program": "The DFT code, phono3py 4.13 and FourPhonon 1.3, with our own scripts for the force constants", "known_error": "In our test of r²SCAN near 300 K on 44 crystals that are bonded in three dimensions, it lay typically 13% above single crystals' measured values and 50% above polycrystals', and one in ten was off by a factor of 2."}, "notes": ["The conductivity is a mean over directions, for the perfect lattice as it is at 0 K, whether or not that survives to this temperature.", "The force constants were fitted to the forces in 78 randomly displaced supercells, with Born charges found by perturbation theory with r²SCAN.", "The strongest bonds set the cubic forces' share, which says little of a loosely held atom.", "The carriers' medians are weighted by the heat that each mode carries, and that of the free path needn't be the product of the other two. These medians follow whichever modes still carry the heat, so more scattering can raise them.", "Branches are counted from the lowest at each wavevector.", "The phonons' mesh has 441 wavevectors, and a listed mode's share of the heat is that of all its equivalent wavevectors together. The modes nearest Γ also stand for the longer waves that the mesh misses, so their shares, and those of the lowest frequencies, depend on the mesh.", "Tunnelling between branches is in the conductivity, and is left out of the shares of the heat and of the medians.", "The grains' walls are taken to scatter every phonon. The values by axis within one grain have the bulk crystal's tunnelling.", "Wavevectors q are in the reciprocal axes of the conventional cell.", "The remaining notes are on the crystal's structure and ground state.", "In our tests on compounds of Rh, Ir, Pd, Pt or Au with oxygen or a halogen, the gap in r²SCAN was typically 30 to 50% narrower than HSE06's, which may itself be too wide."], "values": {"conductivity_W_per_m_K": 4.1, "conductivity_by_axis_W_per_m_K": {"a": 3.6, "b": 3.6, "c": 5.2}, "isotopically_pure_conductivity_W_per_m_K": 4.2, "conductivity_in_100_nm_grains_W_per_m_K": 3.0, "conductivity_by_axis_within_one_100_nm_grain_W_per_m_K": {"a": 2.6, "b": 2.6, "c": 3.9}, "frequency_below_which_heat_is_carried_in_100_nm_grains_cm-1": {"50%": 70, "90%": 203}, "percent_of_heat_by_the_lowest_three_branches_in_100_nm_grains": 64, "lattice_thermal_diffusivity_mm2_per_s": 1.5, "isochoric_heat_capacity_MJ_per_m3_K": 2.79, "heat_carriers": {"median_free_path_nm": 31, "median_speed_km_per_s": 2.7, "median_lifetime_ps": 8.6, "percent_of_heat_capacity_that_carries_half_the_heat": 0.64}, "frequency_below_which_heat_is_carried_cm-1": {"50%": 53, "90%": 156}, "percent_of_heat_by_frequency_cm-1": {"0 to 50": 41, "50 to 100": 38, "100 to 150": 9, "150 to 200": 5, "200 to 250": 1, "250 to 300": 0, "300 to 350": 1, "over 350": 5}, "percent_of_heat_by_branch": {"1": 16, "2": 31, "3": 28, "4": 3, "5": 2, "6": 1, "7 to 54": 19}, "modes_that_carry_the_most_heat": [{"branch": 2, "at": "q = (1/7, 0, 1/9)", "equivalent_wavevectors": 8, "frequency_cm-1": 31, "speed_km_per_s": 3.2, "lifetime_ps": 50, "percent_of_heat": 6.3}, {"branch": 3, "at": "q = (1/7, 0, 0)", "equivalent_wavevectors": 4, "frequency_cm-1": 38, "speed_km_per_s": 5.3, "lifetime_ps": 28, "percent_of_heat": 6.0}, {"branch": 3, "at": "q = (0, 0, 1/9)", "equivalent_wavevectors": 2, "frequency_cm-1": 40, "speed_km_per_s": 6.0, "lifetime_ps": 38, "percent_of_heat": 4.6}, {"branch": 2, "at": "q = (1/7, 0, 0)", "equivalent_wavevectors": 4, "frequency_cm-1": 20, "speed_km_per_s": 3.3, "lifetime_ps": 42, "percent_of_heat": 3.5}, {"branch": 3, "at": "q = (1/7, 0, 1/9)", "equivalent_wavevectors": 8, "frequency_cm-1": 51, "speed_km_per_s": 5.1, "lifetime_ps": 9.7, "percent_of_heat": 3.2}, {"branch": 2, "at": "q = (1/7, 1/7, 1/9)", "equivalent_wavevectors": 8, "frequency_cm-1": 37, "speed_km_per_s": 3.1, "lifetime_ps": 30, "percent_of_heat": 3.2}, {"branch": 3, "at": "q = (1/7, 1/7, 0)", "equivalent_wavevectors": 4, "frequency_cm-1": 53, "speed_km_per_s": 5.0, "lifetime_ps": 15, "percent_of_heat": 2.4}, {"branch": 1, "at": "q = (1/7, 0, 1/9)", "equivalent_wavevectors": 8, "frequency_cm-1": 25, "speed_km_per_s": 2.9, "lifetime_ps": 20, "percent_of_heat": 2.1}], "heat_capacity_weighted_anharmonic_linewidth_percent_of_frequency": 2.4, "cubic_forces_at_classical_thermal_displacements_percent_of_harmonic": 23, "four_phonon_percent_of_heat_carrying_phonons_scattering": 7, "tunnelling_percent_of_conductivity": 10}, "structure": {"cell": {"a": 6.711, "c": 5.625}, "sites": [["La", "4j", 0.1078, 0.2632, 0], ["Pd", "4j", 0.4052, 0.6898, 0], ["O", "2e", 0, 0, 0.25], ["O", "8k", 0.2018, 0.5944, 0.2423]], "relaxed_in": "r²SCAN", "starting_structure": "a measured one from the Crystallography Open Database"}, "ground_state": {"method": "r²SCAN", "program": "dft", "energy_above_hull_meV_per_atom": 0, "magnetic_order": "none"}, "notes_on_the_results": {"notes": ["The conductivity would be 8% higher without four-phonon scattering, and unchanged in the relaxation-time approximation.", "Our own correction for the longest sound waves, which phono3py's mesh samples poorly, gives 13% of the conductivity.", "Tunnelling isn't calculated again for the mean values without four-phonon scattering, with one isotope of each element and in grains, but is held at 0.43 W/(m K).", "By the fitted force constants, the lowest optical mode at Γ is 99 cm⁻¹, moving the atoms mostly perpendicular to c, with 76% of its kinetic energy on La and 16% on Pd; and the lowest mode of the waves that double the cell, at X, is 61 cm⁻¹, moving the atoms mostly along c, with 84% of its kinetic energy on La.", "A separate calculation of its harmonic spectrum, by frozen waves, found no imaginary mode at its own wavevectors."]}, "run_times": {"this_property": ["Drawing of randomly displaced supercells: 2 s on 4 vCPUs (AMD EPYC).", "r²SCAN single point, 82 runs: from 10 s (54 atoms, 2×2×2 k-mesh) to 70 s (90 atoms, 2×2×2 k-mesh) on 16 vCPUs, summing to 35 min.", "r²SCAN DFPT permittivity and Born charges with their ground state (18 atoms, 54 k-points, further k-points of its own for the field's response): 22 s on 16 vCPUs (AMD EPYC).", "phono3py and FourPhonon, phonon Boltzmann transport with three-phonon scattering and randomly sampled four-phonon processes, after a fit of force constants to given forces (18 atoms, 441 three-phonon q-points): 5.2 min on 16 vCPUs (AMD EPYC).", "Together these used 11 vCPU-hours."]}}